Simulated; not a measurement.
{"material": "amorphous Sn₈Se₉₂", "nominal_atomic_percent": {"Se": 92.0, "Sn": 8.0}, "how_its_cells_were_made": "A learned potential (a NEP) cooled 6 melts of about 100 atoms (starting temperature 1200 K) at 0.7 K/ps, under 0.3 GPa, and another, PET-MAD, annealed them. VASP, in r²SCAN+rVV10 without spin, then relaxed each glass's atoms and volume at 0 K. The melts were cooled under a load, which was chosen to bring six trial glasses near their measured densities. So fast a quench leaves more disorder than a real glass has, and the composition may really crystallise or unmix.", "cell": "Number 3 of 6. One cell's values scatter about the glass's.", "atoms_in_the_cell": {"Se": 92, "Sn": 8}, "structure": {"method": "A learned potential's quench, last relaxed in r²SCAN+rVV10 by our DFT code.", "cubic_cell_side_angstrom": 14.572, "positions_angstrom": {"Se": [[5.56, 10.99, 13.46], [5.42, 0.76, 5.42], [5.41, 7.64, 9.97], [10.85, 0.9, 2.69], [6.97, 6.55, 11.51], [9.16, 4.96, 1.29], [6.62, 11.81, 7.19], [0.64, 10.5, 11.63], [6.15, 9.54, 0.65], [4.26, 0.21, 0.49], [11.51, 12.52, 3.81], [9.76, 2.32, 11.55], [3.45, 5.31, 12.55], [9.63, 2.64, 3.73], [0.37, 7.48, 6.7], [7.95, 4.97, 10.16], [13.44, 11.39, 4.36], [2.63, 9.35, 11.02], [10.02, 6.22, 7.18], [10.64, 1.28, 0.38], [9.75, 13.31, 7.9], [4.25, 14.04, 9.02], [7.21, 0.46, 2.54], [14.01, 14.2, 1.35], [2.38, 13.27, 7.79], [2.92, 0.34, 2.41], [5.98, 9.12, 4.0], [7.15, 0.89, 9.37], [11.06, 11.92, 0.06], [9.59, 0.21, 6.08], [11.46, 14.33, 9.21], [4.07, 4.23, 9.42], [7.64, 3.93, 6.6], [6.27, 7.14, 7.9], [13.27, 0.85, 11.9], [12.47, 8.77, 8.3], [14.26, 11.6, 9.75], [11.36, 4.31, 6.74], [5.08, 4.53, 1.95], [13.96, 12.62, 6.38], [11.42, 4.09, 4.44], [0.12, 5.99, 10.18], [0.8, 6.12, 2.96], [1.13, 9.93, 0.22], [10.85, 1.98, 9.43], [8.63, 11.39, 2.31], [2.22, 4.16, 14.22], [1.34, 5.94, 8.19], [0.17, 4.65, 4.67], [12.48, 7.07, 12.36], [8.69, 6.71, 14.35], [13.46, 0.25, 5.94], [3.55, 4.22, 3.68], [2.73, 0.71, 13.35], [8.07, 5.76, 3.22], [0.12, 2.6, 3.39], [0.09, 3.98, 13.29], [6.92, 14.21, 12.8], [4.94, 7.66, 14.23], [0.33, 2.45, 11.48], [0.65, 13.69, 9.36], [4.08, 2.06, 6.83], [7.25, 3.37, 14.02], [4.02, 5.91, 5.26], [2.04, 13.09, 12.74], [5.45, 2.53, 12.7], [3.83, 10.83, 2.65], [9.52, 8.57, 10.49], [6.7, 11.22, 9.4], [7.78, 8.25, 5.36], [4.01, 6.71, 1.52], [9.4, 9.5, 12.6], [11.14, 3.87, 12.58], [4.71, 12.22, 10.39], [1.33, 9.55, 7.34], [3.21, 11.85, 4.7], [1.38, 13.16, 2.15], [9.34, 7.75, 3.66], [12.33, 11.94, 12.66], [9.64, 11.16, 4.42], [10.87, 5.86, 11.21], [10.93, 10.16, 9.41], [11.23, 8.06, 6.4], [11.82, 6.46, 1.88], [13.57, 7.64, 2.92], [6.73, 12.72, 2.53], [0.92, 1.21, 5.04], [3.55, 8.79, 7.55], [0.36, 7.82, 14.14], [11.72, 9.99, 1.19], [2.06, 9.27, 2.33], [7.67, 11.97, 12.98]], "Sn": [[7.45, 1.4, 6.86], [10.97, 7.95, 14.33], [14.2, 13.57, 13.43], [8.04, 0.98, 0.14], [5.17, 4.5, 7.08], [6.18, 3.08, 10.3], [4.85, 10.33, 5.97], [1.68, 7.14, 11.94]]}}, "density": {"method": "The volume that VASP's r²SCAN+rVV10 gave after the learned potential's quench.", "known_error": "It was about 4% under the measured density in 32 chalcogenide glasses and films.", "g_per_cm3": 4.41}, "thermal_conductivity": {"method": "Calculated by the harmonic theory of Allen and Feldman, in r²SCAN+rVV10 without spin, by our plane-wave PAW DFT code. That relaxed the cell's atoms again at its volume, to 0.003 eV/Å, and found its force constants by perturbation theory, at 300 eV and Γ. They were interpolated to 4×4×4 wavevectors. The long-ranged forces of the Born charges are left out in this cell, where the filled and empty levels at that k-point, which may be a defect's, lie within 0.5 eV, and the levels there are smeared by 0.05 eV. A mode's diffusivity sums its couplings to the others by the heat flux, and we gave that sum's delta function a Gaussian's standard deviation of 0.32 meV, which is four spacings of the lower half of the modes. The modes have Bose–Einstein statistics, and the structure is frozen at every temperature. Anharmonicity, the long free paths of sound waves, any electrons' heat and a film's interfaces are left out.", "known_error": "It usually reads low, and it failed its check on changes. For about 35 chalcogenide glasses and films at room temperature, it gave a median of about 0.75 of the measured value, and 0.6 to 1.15 for eight in ten. Most bulk selenides read about 0.7, as did Ge₂Sb₂Te₅, the best-measured film, while one laboratory's films and two Te-rich glasses mostly read high. It followed the changes among bulk Ge–Ga–Se glasses, but among like tellurides it did worse than assuming none. Other temperatures are unchecked, and many such glasses soften or crystallise below 600 K.", "at_300_k_w_per_m_k": 0.132, "along_x_y_and_z_at_300_k_w_per_m_k": [0.125, 0.134, 0.138], "by_temperature_w_per_m_k": {"100 K": 0.124, "150 K": 0.129, "200 K": 0.131, "250 K": 0.132, "300 K": 0.132, "400 K": 0.133, "500 K": 0.133, "600 K": 0.133}}, "run_times": ["r²SCAN+rVV10 relaxation, perturbation theory and Allen–Feldman sums in our DFT code (100 atoms): 1,073 s on 16 vCPUs (AMD EPYC)."]}